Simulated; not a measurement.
{"material": "amorphous P₀.₈Si₀.₂O₂.₀₆N₀.₂₃ on GaN", "family": "amorphous insulators on GaN and silicon carbide", "design": {"channel": "GaN", "host": "P", "guest": "Si", "share": 0.2, "nitrogen": 0.1}, "what": "one periodic stack of amorphous P₀.₈Si₀.₂O₂.₀₆N₀.₂₃ and GaN(0001), with two interfaces", "formula": "Ga120H18N129O82P29Si7", "method": "Quenched from the melt with the learned potential PET-MAD, and partly relaxed in r²SCAN with the channel's inner planes held. The barriers use this stack's line-up, HSE06 edges for the channel, and dielectric-dependent PBE0 edges for the vibrating glass. The channel is two mirrored halves, whose backs are capped with hydrogen and face each other across a gap.", "check_against_measurements": {"summary": "Barriers for holes were compared with 18 photoemission values from three groups, mostly of simple oxides on GaN. A change of insulator within one group's values was 0.63 eV off, against 1.03 eV for predicting no change, but among the metal oxides alone it was hardly better than predicting no change. Barriers for electrons failed the same check (1.6 eV off, no better than no change), and oxynitrides, the interface's own dipole and the other properties are unchecked.", "properties": {"barrier for holes": {"bar": "missed, with an error in a change of 0.63 eV, where 0.5 was allowed and predicting no change gives 1.03", "least_change_taken_as_resolved": "0.65 eV"}}, "failed": {"barrier for electrons": "an error in a change of 1.63 eV, against a bar of 0.50 and 1.60 for predicting no change"}}, "known_limit": "Against 12 measured cases on GaN and SiC, ten of this method's conduction edges were within about 0.8 eV, as often high as low. MgO's was about 3 eV too low, and that of an oxide of Al and Ti 1.5 eV too high. So a change in the barrier for electrons between insulators was no better than predicting none.", "caveats": ["By our own rule, a cell is partly crystallised if its cations' strongest Bragg peak is over half a perfect crystal's. Glassy ones have 0.15 to 0.4 of it, and some lie between.", "The hybrid's gaps of these glasses can miss those of real films by about 2 eV either way. Silica's is 9.9 eV against a measured 8.9 (Afanas'ev and Stesmans, 2000), and MgO's barriers on GaN are 2.3 eV for holes and 0.1 for electrons, against a measured 1.2 and 2.8 (Supardan and colleagues, 2019)."], "quench_ps": 13.8, "partly_crystallised": false, "strongest_bragg_peak_of_the_cations": 0.256, "barriers_ev": {"electrons": 4.715, "holes": 1.107}, "r2scan_gap_at_one_k_point_ev": 0.322, "largest_force_left_ev_angstrom": 0.078, "structure_from_learned_potential": {"lattice_angstrom": [[9.567, 5.524, 0.0], [-9.567, 5.524, 0.0], [0.0, 0.0, 52.994]], "sites_fractional": [["Ga", 0.9967, 0.4962, 0.5293], ["Ga", 0.1684, 0.8388, 0.5302], ["Ga", 0.9904, 0.9943, 0.5317], ["Ga", 0.1676, 0.3314, 0.5284], ["Ga", 0.3349, 0.6603, 0.5297], ["Ga", 0.3359, 0.1651, 0.5294], ["Ga", 0.5006, 0.4969, 0.5275], ["Ga", 0.666, 0.8304, 0.5282], ["Ga", 0.5092, 0.0055, 0.5308], ["Ga", 0.6658, 0.334, 0.5254], ["Ga", 0.8362, 0.6624, 0.5294], ["Ga", 0.8354, 0.1711, 0.5264], ["N", 0.1685, 0.6683, 0.5198], ["N", 0.3389, 0.9998, 0.5181], ["N", 0.1623, 0.1587, 0.5194], ["N", 0.3339, 0.4972, 0.5159], ["N", 0.4983, 0.8313, 0.5185], ["N", 0.4956, 0.3304, 0.515], ["N", 0.6693, 0.6639, 0.5175], ["N", 0.8315, 0.999, 0.5169], ["N", 0.667, 0.1684, 0.5154], ["N", 0.8352, 0.4997, 0.5157], ["N", 0.9995, 0.8346, 0.518], ["N", 0.0066, 0.3374, 0.5164], ["Ga", 0.1671, 0.6672, 0.4813], ["Ga", 0.3348, 0.0002, 0.481], ["Ga", 0.1658, 0.1649, 0.4812], ["Ga", 0.3334, 0.4997, 0.4798], ["Ga", 0.4995, 0.8334, 0.4809], ["Ga", 0.4988, 0.3328, 0.4793], ["Ga", 0.6673, 0.6659, 0.4804], ["Ga", 0.8338, 0.9997, 0.4802], ["Ga", 0.6659, 0.1663, 0.4794], ["Ga", 0.834, 0.5006, 0.4796], ["Ga", 1.0, 0.834, 0.4809], ["Ga", 0.0013, 0.3346, 0.4799], ["N", 0.0, 0.5, 0.4684], ["N", 0.1667, 0.8333, 0.4684], ["N", 0.0, 0.0, 0.4684], ["N", 0.1667, 0.3333, 0.4684], ["N", 0.3333, 0.6667, 0.4684], ["N", 0.3333, 0.1667, 0.4684], ["N", 0.5, 0.5, 0.4684], ["N", 0.6667, 0.8333, 0.4684], ["N", 0.5, 0.0, 0.4684], ["N", 0.6667, 0.3333, 0.4684], ["N", 0.8333, 0.6667, 0.4684], ["N", 0.8333, 0.1667, 0.4684], ["Ga", 0.0, 0.5, 0.4314], ["Ga", 0.1667, 0.8333, 0.4314], ["Ga", 0.0, 0.0, 0.4314], ["Ga", 0.1667, 0.3333, 0.4314], ["Ga", 0.3333, 0.6667, 0.4314], ["Ga", 0.3333, 0.1667, 0.4314], ["Ga", 0.5, 0.5, 0.4314], ["Ga", 0.6667, 0.8333, 0.4314], ["Ga", 0.5, 0.0, 0.4314], ["Ga", 0.6667, 0.3333, 0.4314], ["Ga", 0.8333, 0.6667, 0.4314], ["Ga", 0.8333, 0.1667, 0.4314], ["N", 0.1667, 0.6667, 0.4193], ["N", 0.3333, 1.0, 0.4193], ["N", 0.1667, 0.1667, 0.4193], ["N", 0.3333, 0.5, 0.4193], ["N", 0.5, 0.8333, 0.4193], ["N", 0.5, 0.3333, 0.4193], ["N", 0.6667, 0.6667, 0.4193], ["N", 0.8333, 1.0, 0.4193], ["N", 0.6667, 0.1667, 0.4193], ["N", 0.8333, 0.5, 0.4193], ["N", 0.0, 0.8333, 0.4193], ["N", 1.0, 0.3333, 0.4193], ["Ga", 0.1667, 0.6667, 0.3824], ["Ga", 0.3333, 1.0, 0.3824], ["Ga", 0.1667, 0.1667, 0.3824], ["Ga", 0.3333, 0.5, 0.3824], ["Ga", 0.5, 0.8333, 0.3824], ["Ga", 0.5, 0.3333, 0.3824], ["Ga", 0.6667, 0.6667, 0.3824], ["Ga", 0.8333, 1.0, 0.3824], ["Ga", 0.6667, 0.1667, 0.3824], ["Ga", 0.8333, 0.5, 0.3824], ["Ga", 0.0, 0.8333, 0.3824], ["Ga", 1.0, 0.3333, 0.3824], ["N", 0.0, 0.5, 0.3703], ["N", 0.1667, 0.8333, 0.3703], ["N", 0.0, 0.0, 0.3703], ["N", 0.1667, 0.3333, 0.3703], ["N", 0.3333, 0.6667, 0.3703], ["N", 0.3333, 0.1667, 0.3703], ["N", 0.5, 0.5, 0.3703], ["N", 0.6667, 0.8333, 0.3703], ["N", 0.5, 0.0, 0.3703], ["N", 0.6667, 0.3333, 0.3703], ["N", 0.8333, 0.6667, 0.3703], ["N", 0.8333, 0.1667, 0.3703], ["Ga", 0.0, 0.5, 0.3334], ["Ga", 0.1667, 0.8333, 0.3334], ["Ga", 0.0, 0.0, 0.3334], ["Ga", 0.1667, 0.3333, 0.3334], ["Ga", 0.3333, 0.6667, 0.3334], ["Ga", 0.3333, 0.1667, 0.3334], ["Ga", 0.5, 0.5, 0.3334], ["Ga", 0.6667, 0.8333, 0.3334], ["Ga", 0.5, 0.0, 0.3334], ["Ga", 0.6667, 0.3333, 0.3334], ["Ga", 0.8333, 0.6667, 0.3334], ["Ga", 0.8333, 0.1667, 0.3334], ["N", 0.1667, 0.6667, 0.3213], ["N", 0.3333, 1.0, 0.3213], ["N", 0.1667, 0.1667, 0.3213], ["N", 0.3333, 0.5, 0.3213], ["N", 0.5, 0.8333, 0.3213], ["N", 0.5, 0.3333, 0.3213], ["N", 0.6667, 0.6667, 0.3213], ["N", 0.8333, 1.0, 0.3213], ["N", 0.6667, 0.1667, 0.3213], ["N", 0.8333, 0.5, 0.3213], ["N", 0.0, 0.8333, 0.3213], ["N", 1.0, 0.3333, 0.3213], ["H", 0.3333, 1.0, 0.3021], ["H", 0.1667, 0.1667, 0.3021], ["H", 0.3333, 0.5, 0.3021], ["H", 0.5, 0.8333, 0.3021], ["H", 0.6667, 0.6667, 0.3021], ["H", 0.6667, 0.1667, 0.3021], ["H", 0.8333, 0.5, 0.3021], ["H", 0.0, 0.8333, 0.3021], ["H", 1.0, 0.3333, 0.3021], ["Ga", 0.993, 0.5018, 0.9989], ["Ga", 0.1625, 0.8299, 0.0048], ["Ga", 0.0065, 0.0017, 0.9996], ["Ga", 0.1656, 0.3314, 0.0008], ["Ga", 0.335, 0.6647, 0.998], ["Ga", 0.3114, 0.1546, 0.0018], ["Ga", 0.5027, 0.4997, 0.9978], ["Ga", 0.67, 0.8343, 0.0005], ["Ga", 0.5056, 0.999, 0.9994], ["Ga", 0.6571, 0.3319, 0.9966], ["Ga", 0.8323, 0.665, 0.0008], ["Ga", 0.8362, 0.1728, 0.002], ["N", 0.1652, 0.6639, 0.0116], ["N", 0.3333, 0.997, 0.0106], ["N", 0.1603, 0.1687, 0.0152], ["N", 0.3317, 0.4984, 0.0114], ["N", 0.4997, 0.8305, 0.0114], ["N", 0.486, 0.3205, 0.0111], ["N", 0.6674, 0.6667, 0.0121], ["N", 0.8373, 0.0023, 0.0109], ["N", 0.6664, 0.1677, 0.0122], ["N", 0.8242, 0.4939, 0.0116], ["N", 0.9986, 0.8327, 0.0133], ["N", 0.0036, 0.342, 0.0122], ["Ga", 0.1665, 0.6645, 0.0491], ["Ga", 0.3349, 0.0009, 0.0493], ["Ga", 0.1661, 0.1675, 0.0506], ["Ga", 0.3336, 0.4997, 0.0484], ["Ga", 0.4997, 0.8324, 0.0486], ["Ga", 0.4991, 0.3324, 0.0483], ["Ga", 0.6663, 0.666, 0.0489], ["Ga", 0.8343, 0.0002, 0.0487], ["Ga", 0.6667, 0.1678, 0.0488], ["Ga", 0.8315, 0.4982, 0.0485], ["Ga", 0.9987, 0.8334, 0.0499], ["Ga", 0.0015, 0.3353, 0.0491], ["N", 0.0, 0.5, 0.0611], ["N", 0.1667, 0.8333, 0.0611], ["N", 0.0, 0.0, 0.0611], ["N", 0.1667, 0.3333, 0.0611], ["N", 0.3333, 0.6667, 0.0611], ["N", 0.3333, 0.1667, 0.0611], ["N", 0.5, 0.5, 0.0611], ["N", 0.6667, 0.8333, 0.0611], ["N", 0.5, 0.0, 0.0611], ["N", 0.6667, 0.3333, 0.0611], ["N", 0.8333, 0.6667, 0.0611], ["N", 0.8333, 0.1667, 0.0611], ["Ga", 0.0, 0.5, 0.098], ["Ga", 0.1667, 0.8333, 0.098], ["Ga", 0.0, 0.0, 0.098], ["Ga", 0.1667, 0.3333, 0.098], ["Ga", 0.3333, 0.6667, 0.098], ["Ga", 0.3333, 0.1667, 0.098], ["Ga", 0.5, 0.5, 0.098], ["Ga", 0.6667, 0.8333, 0.098], ["Ga", 0.5, 0.0, 0.098], ["Ga", 0.6667, 0.3333, 0.098], ["Ga", 0.8333, 0.6667, 0.098], ["Ga", 0.8333, 0.1667, 0.098], ["N", 0.1667, 0.6667, 0.1101], ["N", 0.3333, 1.0, 0.1101], ["N", 0.1667, 0.1667, 0.1101], ["N", 0.3333, 0.5, 0.1101], ["N", 0.5, 0.8333, 0.1101], ["N", 0.5, 0.3333, 0.1101], ["N", 0.6667, 0.6667, 0.1101], ["N", 0.8333, 1.0, 0.1101], ["N", 0.6667, 0.1667, 0.1101], ["N", 0.8333, 0.5, 0.1101], ["N", 0.0, 0.8333, 0.1101], ["N", 1.0, 0.3333, 0.1101], ["Ga", 0.1667, 0.6667, 0.147], ["Ga", 0.3333, 1.0, 0.147], ["Ga", 0.1667, 0.1667, 0.147], ["Ga", 0.3333, 0.5, 0.147], ["Ga", 0.5, 0.8333, 0.147], ["Ga", 0.5, 0.3333, 0.147], ["Ga", 0.6667, 0.6667, 0.147], ["Ga", 0.8333, 1.0, 0.147], ["Ga", 0.6667, 0.1667, 0.147], ["Ga", 0.8333, 0.5, 0.147], ["Ga", 0.0, 0.8333, 0.147], ["Ga", 1.0, 0.3333, 0.147], ["N", 0.0, 0.5, 0.1591], ["N", 0.1667, 0.8333, 0.1591], ["N", 0.0, 0.0, 0.1591], ["N", 0.1667, 0.3333, 0.1591], ["N", 0.3333, 0.6667, 0.1591], ["N", 0.3333, 0.1667, 0.1591], ["N", 0.5, 0.5, 0.1591], ["N", 0.6667, 0.8333, 0.1591], ["N", 0.5, 0.0, 0.1591], ["N", 0.6667, 0.3333, 0.1591], ["N", 0.8333, 0.6667, 0.1591], ["N", 0.8333, 0.1667, 0.1591], ["Ga", 0.0, 0.5, 0.196], ["Ga", 0.1667, 0.8333, 0.196], ["Ga", 0.0, 0.0, 0.196], ["Ga", 0.1667, 0.3333, 0.196], ["Ga", 0.3333, 0.6667, 0.196], ["Ga", 0.3333, 0.1667, 0.196], ["Ga", 0.5, 0.5, 0.196], ["Ga", 0.6667, 0.8333, 0.196], ["Ga", 0.5, 0.0, 0.196], ["Ga", 0.6667, 0.3333, 0.196], ["Ga", 0.8333, 0.6667, 0.196], ["Ga", 0.8333, 0.1667, 0.196], ["N", 0.1667, 0.6667, 0.2081], ["N", 0.3333, 1.0, 0.2081], ["N", 0.1667, 0.1667, 0.2081], ["N", 0.3333, 0.5, 0.2081], ["N", 0.5, 0.8333, 0.2081], ["N", 0.5, 0.3333, 0.2081], ["N", 0.6667, 0.6667, 0.2081], ["N", 0.8333, 1.0, 0.2081], ["N", 0.6667, 0.1667, 0.2081], ["N", 0.8333, 0.5, 0.2081], ["N", 0.0, 0.8333, 0.2081], ["N", 1.0, 0.3333, 0.2081], ["H", 0.3333, 1.0, 0.2274], ["H", 0.1667, 0.1667, 0.2274], ["H", 0.3333, 0.5, 0.2274], ["H", 0.5, 0.8333, 0.2274], ["H", 0.6667, 0.6667, 0.2274], ["H", 0.6667, 0.1667, 0.2274], ["H", 0.8333, 0.5, 0.2274], ["H", 0.0, 0.8333, 0.2274], ["H", 1.0, 0.3333, 0.2274], ["O", 0.2941, 0.773, 0.9193], ["N", 0.0796, 0.6957, 0.5925], ["O", 0.113, 0.1498, 0.6989], ["O", 0.3506, 0.6084, 0.5633], ["P", 0.9365, 0.5897, 0.5797], ["O", 0.1515, 0.8234, 0.8347], ["N", 0.248, 0.0744, 0.7792], ["O", 0.2609, 0.4614, 0.8474], ["P", 0.2408, 0.2339, 0.7176], ["O", 0.9001, 0.1649, 0.6979], ["O", 0.5259, 0.3689, 0.9229], ["O", 0.7629, 0.4362, 0.6877], ["O", 0.9789, 0.3434, 0.9257], ["O", 0.1984, 0.3474, 0.5634], ["P", 0.323, 0.6817, 0.9376], ["O", 0.4669, 0.4559, 0.823], ["O", 0.3181, 0.1404, 0.7186], ["P", 0.1558, 0.8573, 0.5903], ["P", 0.1597, 0.0532, 0.6271], ["P", 0.9329, 0.625, 0.9489], ["Si", 0.7151, 0.1264, 0.578], ["O", 0.067, 0.9509, 0.8633], ["P", 0.7477, 0.1473, 0.7001], ["O", 0.8264, 0.5048, 0.6005], ["Si", 0.6977, 0.354, 0.6103], ["O", 0.8499, 0.5217, 0.7331], ["O", 0.6312, 0.6324, 0.9342], ["N", 0.1188, 0.0368, 0.9705], ["O", 0.8045, 0.8148, 0.7573], ["O", 0.8825, 0.7007, 0.9672], ["O", 0.5688, 0.6161, 0.6156], ["O", 0.4009, 0.4205, 0.6464], ["O", 0.9401, 0.0492, 0.7343], ["P", 0.3344, 0.4714, 0.5731], ["N", 0.1334, 0.3467, 0.8907], ["P", 0.7912, 0.9118, 0.5805], ["O", 0.6928, 0.8352, 0.9643], ["O", 0.2835, 0.8982, 0.7487], ["O", 0.2986, 0.7074, 0.965], ["P", 0.4298, 0.2561, 0.8673], ["O", 0.3812, 0.1699, 0.8933], ["O", 0.9583, 0.4872, 0.5633], ["P", 0.9486, 0.0542, 0.7042], ["O", 0.6182, 0.837, 0.6369], ["O", 0.677, 0.2778, 0.9641], ["P", 0.5765, 0.7076, 0.9513], ["O", 0.1058, 0.0414, 0.8191], ["O", 0.7051, 0.3698, 0.6402], ["N", 0.3801, 0.3727, 0.8699], ["O", 0.0498, 0.0443, 0.6434], ["O", 0.5931, 0.3421, 0.7229], ["O", 0.1963, 0.2725, 0.7959], ["Si", 0.4592, 0.2683, 0.7041], ["P", 0.7561, 0.4081, 0.7172], ["O", 0.169, 0.8113, 0.8822], ["P", 0.1523, 0.1635, 0.9527], ["O", 0.9315, 0.9752, 0.5668], ["O", 0.063, 0.917, 0.7454], ["O", 0.7912, 0.5146, 0.9347], ["P", 0.15, 0.1265, 0.792], ["P", 0.4411, 0.5124, 0.8459], ["O", 0.7689, 0.723, 0.6482], ["O", 0.9969, 0.1309, 0.9361], ["O", 0.9809, 0.537, 0.9646], ["N", 0.0364, 0.7249, 0.9293], ["P", 0.4641, 0.7907, 0.6258], ["O", 0.4823, 0.1292, 0.9309], ["O", 0.6744, 0.8127, 0.5629], ["O", 0.8452, 0.2054, 0.5594], ["P", 0.5091, 0.338, 0.5722], ["O", 0.205, 0.2716, 0.7415], ["P", 0.1237, 0.4476, 0.9103], ["O", 0.084, 0.9223, 0.606], ["P", 0.4086, 0.212, 0.922], ["P", 0.1525, 0.0751, 0.8467], ["O", 0.124, 0.1946, 0.8553], ["P", 0.3709, 0.9851, 0.6289], ["Si", 0.6128, 0.136, 0.9487], ["O", 0.5398, 0.998, 0.9655], ["O", 0.0842, 0.5511, 0.898], ["O", 0.3108, 0.9261, 0.6014], ["O", 0.7298, 0.1984, 0.6731], ["O", 0.4681, 0.8051, 0.5986], ["O", 0.5677, 0.0416, 0.5636], ["O", 0.8806, 0.9226, 0.6911], ["O", 0.1779, 0.9102, 0.5628], ["O", 0.377, 0.6345, 0.6365], ["O", 0.3239, 0.4614, 0.6026], ["P", 0.9359, 0.9421, 0.7548], ["O", 0.5501, 0.3465, 0.6003], ["O", 0.7493, 0.134, 0.9321], ["Si", 0.6389, 0.4898, 0.942], ["O", 0.7778, 0.274, 0.7184], ["O", 0.3942, 0.8617, 0.641], ["O", 0.646, 0.3729, 0.5587], ["O", 0.5062, 0.1126, 0.6285], ["O", 0.5105, 0.2377, 0.6777], ["O", 0.5719, 0.3025, 0.8599], ["Si", 0.1334, 0.7163, 0.9072], ["P", 0.9066, 0.2037, 0.9409], ["N", 0.2687, 0.1878, 0.9327], ["N", 0.2483, 0.5245, 0.9292], ["O", 0.8731, 0.6622, 0.5636], ["O", 0.389, 0.1967, 0.5638], ["O", 0.2463, 0.9794, 0.6431], ["O", 0.9045, 0.2244, 0.9688], ["O", 0.79, 0.8249, 0.6044], ["O", 0.757, 0.0177, 0.5926], ["O", 0.472, 0.6075, 0.9705], ["O", 0.9973, 0.0377, 0.7787], ["P", 0.4164, 0.5203, 0.6275], ["O", 0.3658, 0.3488, 0.7011], ["Si", 0.6719, 0.3072, 0.6679], ["P", 0.2101, 0.9658, 0.7583], ["P", 0.6968, 0.7528, 0.6288], ["O", 0.5173, 0.6488, 0.858], ["O", 0.9277, 0.6756, 0.8631], ["O", 0.2687, 0.1727, 0.6131], ["O", 0.3136, 0.1357, 0.8486], ["P", 0.2193, 0.3473, 0.8677], ["O", 0.6019, 0.4622, 0.9713], ["P", 0.0698, 0.788, 0.8581], ["N", 0.4725, 0.4617, 0.5643], ["O", 0.4902, 0.7507, 0.9337], ["O", 0.637, 0.011, 0.7078], ["O", 0.7226, 0.2348, 0.599], ["O", 0.1883, 0.3034, 0.966]]}, "structure_after_r2scan": {"lattice_angstrom": [[9.567, 5.524, 0.0], [-9.567, 5.524, 0.0], [0.0, 0.0, 52.994]], "sites_fractional": [["Ga", 0.9967, 0.4975, 0.5298], ["Ga", 0.1684, 0.8402, 0.5302], ["Ga", 0.9903, 0.995, 0.5321], ["Ga", 0.1677, 0.3327, 0.5289], ["Ga", 0.3348, 0.6619, 0.5297], ["Ga", 0.3359, 0.1658, 0.53], ["Ga", 0.5, 0.4978, 0.528], ["Ga", 0.6659, 0.8313, 0.5286], ["Ga", 0.5095, 0.0066, 0.531], ["Ga", 0.6653, 0.3349, 0.5258], ["Ga", 0.8362, 0.6632, 0.5297], ["Ga", 0.8351, 0.1724, 0.5269], ["N", 0.1683, 0.6695, 0.5197], ["N", 0.3392, 0.0014, 0.5182], ["N", 0.1626, 0.16, 0.5197], ["N", 0.334, 0.4982, 0.516], ["N", 0.4987, 0.8326, 0.5184], ["N", 0.4952, 0.3315, 0.5153], ["N", 0.6692, 0.6648, 0.5178], ["N", 0.8315, 0.0004, 0.5171], ["N", 0.6671, 0.1698, 0.5155], ["N", 0.835, 0.5004, 0.516], ["N", 0.9989, 0.8353, 0.518], ["N", 0.0066, 0.3387, 0.5167], ["Ga", 0.167, 0.6673, 0.4813], ["Ga", 0.335, 0.0006, 0.4811], ["Ga", 0.1658, 0.165, 0.4814], ["Ga", 0.3334, 0.4997, 0.4799], ["Ga", 0.4996, 0.8337, 0.481], ["Ga", 0.4987, 0.333, 0.4795], ["Ga", 0.6674, 0.666, 0.4806], ["Ga", 0.8337, 0.9999, 0.4804], ["Ga", 0.666, 0.1665, 0.4796], ["Ga", 0.834, 0.5006, 0.4798], ["Ga", 0.9997, 0.8341, 0.481], ["Ga", 0.0014, 0.3348, 0.4801], ["N", 0.0, 0.5, 0.4684], ["N", 0.1667, 0.8333, 0.4684], ["N", 0.0, 0.0, 0.4684], ["N", 0.1667, 0.3333, 0.4684], ["N", 0.3333, 0.6667, 0.4684], ["N", 0.3333, 0.1667, 0.4684], ["N", 0.5, 0.5, 0.4684], ["N", 0.6667, 0.8333, 0.4684], ["N", 0.5, 0.0, 0.4684], ["N", 0.6667, 0.3333, 0.4684], ["N", 0.8333, 0.6667, 0.4684], ["N", 0.8333, 0.1667, 0.4684], ["Ga", 0.0, 0.5, 0.4314], ["Ga", 0.1667, 0.8333, 0.4314], ["Ga", 0.0, 0.0, 0.4314], ["Ga", 0.1667, 0.3333, 0.4314], ["Ga", 0.3333, 0.6667, 0.4314], ["Ga", 0.3333, 0.1667, 0.4314], ["Ga", 0.5, 0.5, 0.4314], ["Ga", 0.6667, 0.8333, 0.4314], ["Ga", 0.5, 0.0, 0.4314], ["Ga", 0.6667, 0.3333, 0.4314], ["Ga", 0.8333, 0.6667, 0.4314], ["Ga", 0.8333, 0.1667, 0.4314], ["N", 0.1667, 0.6667, 0.4193], ["N", 0.3333, 1.0, 0.4193], ["N", 0.1667, 0.1667, 0.4193], ["N", 0.3333, 0.5, 0.4193], ["N", 0.5, 0.8333, 0.4193], ["N", 0.5, 0.3333, 0.4193], ["N", 0.6667, 0.6667, 0.4193], ["N", 0.8333, 1.0, 0.4193], ["N", 0.6667, 0.1667, 0.4193], ["N", 0.8333, 0.5, 0.4193], ["N", 0.0, 0.8333, 0.4193], ["N", 1.0, 0.3333, 0.4193], ["Ga", 0.1667, 0.6667, 0.3824], ["Ga", 0.3333, 1.0, 0.3824], ["Ga", 0.1667, 0.1667, 0.3824], ["Ga", 0.3333, 0.5, 0.3824], ["Ga", 0.5, 0.8333, 0.3824], ["Ga", 0.5, 0.3333, 0.3824], ["Ga", 0.6667, 0.6667, 0.3824], ["Ga", 0.8333, 1.0, 0.3824], ["Ga", 0.6667, 0.1667, 0.3824], ["Ga", 0.8333, 0.5, 0.3824], ["Ga", 0.0, 0.8333, 0.3824], ["Ga", 1.0, 0.3333, 0.3824], ["N", 0.0, 0.5, 0.3703], ["N", 0.1667, 0.8333, 0.3703], ["N", 0.0, 0.0, 0.3703], ["N", 0.1667, 0.3333, 0.3703], ["N", 0.3333, 0.6667, 0.3703], ["N", 0.3333, 0.1667, 0.3703], ["N", 0.5, 0.5, 0.3703], ["N", 0.6667, 0.8333, 0.3703], ["N", 0.5, 0.0, 0.3703], ["N", 0.6667, 0.3333, 0.3703], ["N", 0.8333, 0.6667, 0.3703], ["N", 0.8333, 0.1667, 0.3703], ["Ga", 0.0, 0.5, 0.3334], ["Ga", 0.1667, 0.8333, 0.3334], ["Ga", 0.0, 0.0, 0.3334], ["Ga", 0.1667, 0.3333, 0.3334], ["Ga", 0.3333, 0.6667, 0.3334], ["Ga", 0.3333, 0.1667, 0.3334], ["Ga", 0.5, 0.5, 0.3334], ["Ga", 0.6667, 0.8333, 0.3334], ["Ga", 0.5, 0.0, 0.3334], ["Ga", 0.6667, 0.3333, 0.3334], ["Ga", 0.8333, 0.6667, 0.3334], ["Ga", 0.8333, 0.1667, 0.3334], ["N", 0.1667, 0.6667, 0.3213], ["N", 0.3333, 1.0, 0.3213], ["N", 0.1667, 0.1667, 0.3213], ["N", 0.3333, 0.5, 0.3213], ["N", 0.5, 0.8333, 0.3213], ["N", 0.5, 0.3333, 0.3213], ["N", 0.6667, 0.6667, 0.3213], ["N", 0.8333, 1.0, 0.3213], ["N", 0.6667, 0.1667, 0.3213], ["N", 0.8333, 0.5, 0.3213], ["N", 0.0, 0.8333, 0.3213], ["N", 1.0, 0.3333, 0.3213], ["H", 0.3333, 1.0, 0.3021], ["H", 0.1667, 0.1667, 0.3021], ["H", 0.3333, 0.5, 0.3021], ["H", 0.5, 0.8333, 0.3021], ["H", 0.6667, 0.6667, 0.3021], ["H", 0.6667, 0.1667, 0.3021], ["H", 0.8333, 0.5, 0.3021], ["H", 0.0, 0.8333, 0.3021], ["H", 1.0, 0.3333, 0.3021], ["Ga", 0.9952, 0.5028, 0.9994], ["Ga", 0.1648, 0.8314, 0.0037], ["Ga", 0.0111, 0.0047, 0.9998], ["Ga", 0.1682, 0.3328, 0.0007], ["Ga", 0.337, 0.6664, 0.9982], ["Ga", 0.308, 0.1529, 0.9999], ["Ga", 0.5058, 0.5002, 0.9975], ["Ga", 0.6718, 0.8348, 0.0006], ["Ga", 0.5071, 0.0003, 0.9994], ["Ga", 0.6597, 0.3334, 0.9962], ["Ga", 0.8343, 0.6656, 0.0009], ["Ga", 0.8374, 0.1727, 0.0024], ["N", 0.1673, 0.6658, 0.0117], ["N", 0.3349, 0.9982, 0.0106], ["N", 0.162, 0.1713, 0.0156], ["N", 0.3344, 0.5004, 0.0114], ["N", 0.5022, 0.832, 0.0116], ["N", 0.4859, 0.3198, 0.0104], ["N", 0.6695, 0.6672, 0.0123], ["N", 0.8394, 0.0023, 0.0113], ["N", 0.6681, 0.1683, 0.0124], ["N", 0.8261, 0.4949, 0.0119], ["N", 0.0012, 0.8346, 0.0133], ["N", 0.0055, 0.343, 0.0124], ["Ga", 0.1668, 0.6653, 0.0489], ["Ga", 0.3349, 0.0012, 0.0488], ["Ga", 0.1665, 0.1678, 0.0506], ["Ga", 0.3337, 0.4999, 0.0482], ["Ga", 0.4999, 0.8328, 0.0485], ["Ga", 0.4982, 0.3315, 0.0476], ["Ga", 0.6665, 0.6659, 0.0488], ["Ga", 0.8347, 0.0001, 0.0487], ["Ga", 0.6667, 0.1678, 0.0487], ["Ga", 0.8314, 0.4981, 0.0485], ["Ga", 0.9993, 0.8336, 0.0497], ["Ga", 0.0021, 0.3356, 0.049], ["N", 0.0, 0.5, 0.0611], ["N", 0.1667, 0.8333, 0.0611], ["N", 0.0, 0.0, 0.0611], ["N", 0.1667, 0.3333, 0.0611], ["N", 0.3333, 0.6667, 0.0611], ["N", 0.3333, 0.1667, 0.0611], ["N", 0.5, 0.5, 0.0611], ["N", 0.6667, 0.8333, 0.0611], ["N", 0.5, 0.0, 0.0611], ["N", 0.6667, 0.3333, 0.0611], ["N", 0.8333, 0.6667, 0.0611], ["N", 0.8333, 0.1667, 0.0611], ["Ga", 0.0, 0.5, 0.098], ["Ga", 0.1667, 0.8333, 0.098], ["Ga", 0.0, 0.0, 0.098], ["Ga", 0.1667, 0.3333, 0.098], ["Ga", 0.3333, 0.6667, 0.098], ["Ga", 0.3333, 0.1667, 0.098], ["Ga", 0.5, 0.5, 0.098], ["Ga", 0.6667, 0.8333, 0.098], ["Ga", 0.5, 0.0, 0.098], ["Ga", 0.6667, 0.3333, 0.098], ["Ga", 0.8333, 0.6667, 0.098], ["Ga", 0.8333, 0.1667, 0.098], ["N", 0.1667, 0.6667, 0.1101], ["N", 0.3333, 1.0, 0.1101], ["N", 0.1667, 0.1667, 0.1101], ["N", 0.3333, 0.5, 0.1101], ["N", 0.5, 0.8333, 0.1101], ["N", 0.5, 0.3333, 0.1101], ["N", 0.6667, 0.6667, 0.1101], ["N", 0.8333, 1.0, 0.1101], ["N", 0.6667, 0.1667, 0.1101], ["N", 0.8333, 0.5, 0.1101], ["N", 0.0, 0.8333, 0.1101], ["N", 1.0, 0.3333, 0.1101], ["Ga", 0.1667, 0.6667, 0.147], ["Ga", 0.3333, 1.0, 0.147], ["Ga", 0.1667, 0.1667, 0.147], ["Ga", 0.3333, 0.5, 0.147], ["Ga", 0.5, 0.8333, 0.147], ["Ga", 0.5, 0.3333, 0.147], ["Ga", 0.6667, 0.6667, 0.147], ["Ga", 0.8333, 1.0, 0.147], ["Ga", 0.6667, 0.1667, 0.147], ["Ga", 0.8333, 0.5, 0.147], ["Ga", 0.0, 0.8333, 0.147], ["Ga", 1.0, 0.3333, 0.147], ["N", 0.0, 0.5, 0.1591], ["N", 0.1667, 0.8333, 0.1591], ["N", 0.0, 0.0, 0.1591], ["N", 0.1667, 0.3333, 0.1591], ["N", 0.3333, 0.6667, 0.1591], ["N", 0.3333, 0.1667, 0.1591], ["N", 0.5, 0.5, 0.1591], ["N", 0.6667, 0.8333, 0.1591], ["N", 0.5, 0.0, 0.1591], ["N", 0.6667, 0.3333, 0.1591], ["N", 0.8333, 0.6667, 0.1591], ["N", 0.8333, 0.1667, 0.1591], ["Ga", 0.0, 0.5, 0.196], ["Ga", 0.1667, 0.8333, 0.196], ["Ga", 0.0, 0.0, 0.196], ["Ga", 0.1667, 0.3333, 0.196], ["Ga", 0.3333, 0.6667, 0.196], ["Ga", 0.3333, 0.1667, 0.196], ["Ga", 0.5, 0.5, 0.196], ["Ga", 0.6667, 0.8333, 0.196], ["Ga", 0.5, 0.0, 0.196], ["Ga", 0.6667, 0.3333, 0.196], ["Ga", 0.8333, 0.6667, 0.196], ["Ga", 0.8333, 0.1667, 0.196], ["N", 0.1667, 0.6667, 0.2081], ["N", 0.3333, 1.0, 0.2081], ["N", 0.1667, 0.1667, 0.2081], ["N", 0.3333, 0.5, 0.2081], ["N", 0.5, 0.8333, 0.2081], ["N", 0.5, 0.3333, 0.2081], ["N", 0.6667, 0.6667, 0.2081], ["N", 0.8333, 1.0, 0.2081], ["N", 0.6667, 0.1667, 0.2081], ["N", 0.8333, 0.5, 0.2081], ["N", 0.0, 0.8333, 0.2081], ["N", 1.0, 0.3333, 0.2081], ["H", 0.3333, 1.0, 0.2274], ["H", 0.1667, 0.1667, 0.2274], ["H", 0.3333, 0.5, 0.2274], ["H", 0.5, 0.8333, 0.2274], ["H", 0.6667, 0.6667, 0.2274], ["H", 0.6667, 0.1667, 0.2274], ["H", 0.8333, 0.5, 0.2274], ["H", 0.0, 0.8333, 0.2274], ["H", 1.0, 0.3333, 0.2274], ["O", 0.3042, 0.7763, 0.9195], ["N", 0.0756, 0.7028, 0.594], ["O", 0.1211, 0.1965, 0.7018], ["O", 0.3504, 0.6128, 0.5633], ["P", 0.9365, 0.5943, 0.5803], ["O", 0.1176, 0.8076, 0.8367], ["N", 0.2506, 0.078, 0.7821], ["O", 0.2539, 0.4757, 0.8515], ["P", 0.2514, 0.275, 0.7203], ["O", 0.9011, 0.1989, 0.7007], ["O", 0.5394, 0.3757, 0.923], ["O", 0.7756, 0.4564, 0.688], ["O", 0.9888, 0.3467, 0.9289], ["O", 0.1975, 0.3521, 0.5639], ["P", 0.3322, 0.6851, 0.9378], ["O", 0.5054, 0.5668, 0.8321], ["O", 0.3301, 0.1836, 0.7196], ["P", 0.1533, 0.8641, 0.5905], ["P", 0.1578, 0.0634, 0.6266], ["P", 0.9437, 0.6303, 0.9494], ["Si", 0.7131, 0.1305, 0.5783], ["O", 0.0739, 0.9634, 0.8665], ["P", 0.7414, 0.1632, 0.7025], ["O", 0.8264, 0.5057, 0.6007], ["Si", 0.6962, 0.3569, 0.611], ["O", 0.8671, 0.5434, 0.7331], ["O", 0.6445, 0.6383, 0.9345], ["N", 0.1406, 0.0477, 0.9721], ["O", 0.8148, 0.8544, 0.7616], ["O", 0.8912, 0.7043, 0.9678], ["O", 0.5666, 0.6212, 0.6173], ["O", 0.3896, 0.4247, 0.6471], ["O", 0.9455, 0.0859, 0.7369], ["P", 0.3339, 0.4762, 0.5734], ["N", 0.1298, 0.3408, 0.8931], ["P", 0.7884, 0.9148, 0.5809], ["O", 0.699, 0.8368, 0.965], ["O", 0.2804, 0.9181, 0.7468], ["O", 0.3098, 0.7139, 0.9653], ["P", 0.4327, 0.2709, 0.8664], ["O", 0.3993, 0.1812, 0.8925], ["O", 0.9651, 0.4967, 0.5638], ["P", 0.9576, 0.0941, 0.7069], ["O", 0.6135, 0.8456, 0.637], ["O", 0.6907, 0.2788, 0.9644], ["P", 0.5848, 0.7094, 0.9514], ["O", 0.0996, 0.0405, 0.8208], ["O", 0.7063, 0.3783, 0.6408], ["N", 0.3747, 0.3779, 0.8713], ["O", 0.0464, 0.0553, 0.6423], ["O", 0.6046, 0.3927, 0.7228], ["O", 0.2286, 0.2856, 0.8027], ["Si", 0.4672, 0.314, 0.705], ["P", 0.7628, 0.4341, 0.7176], ["O", 0.1757, 0.8149, 0.883], ["P", 0.1679, 0.1691, 0.9526], ["O", 0.9285, 0.9772, 0.5671], ["O", 0.0686, 0.9535, 0.7462], ["O", 0.8046, 0.5209, 0.9348], ["P", 0.1624, 0.1402, 0.7955], ["P", 0.4356, 0.5575, 0.8557], ["O", 0.7676, 0.7386, 0.6497], ["O", 0.0125, 0.1326, 0.9367], ["O", 0.9878, 0.5398, 0.9654], ["N", 0.0535, 0.7346, 0.9312], ["P", 0.4592, 0.7975, 0.626], ["O", 0.499, 0.1368, 0.93], ["O", 0.6714, 0.8156, 0.5633], ["O", 0.8428, 0.2113, 0.5597], ["P", 0.5089, 0.3416, 0.5726], ["O", 0.2173, 0.3049, 0.7451], ["P", 0.1287, 0.449, 0.912], ["O", 0.083, 0.9334, 0.6052], ["P", 0.4242, 0.2188, 0.9211], ["P", 0.1509, 0.0809, 0.8482], ["O", 0.1214, 0.2021, 0.8555], ["P", 0.3667, 0.9932, 0.629], ["Si", 0.6245, 0.1382, 0.9485], ["O", 0.5453, 0.0018, 0.9656], ["O", 0.0881, 0.5523, 0.9], ["O", 0.308, 0.9336, 0.6015], ["O", 0.7154, 0.2069, 0.6754], ["O", 0.4622, 0.8101, 0.5988], ["O", 0.566, 0.0456, 0.5638], ["O", 0.8968, 0.9635, 0.6934], ["O", 0.1741, 0.9104, 0.5626], ["O", 0.3729, 0.642, 0.6369], ["O", 0.3233, 0.4703, 0.6028], ["P", 0.9457, 0.98, 0.7573], ["O", 0.5499, 0.351, 0.6007], ["O", 0.7611, 0.1308, 0.9329], ["Si", 0.6522, 0.496, 0.9419], ["O", 0.754, 0.2838, 0.7206], ["O", 0.389, 0.8687, 0.6411], ["O", 0.6455, 0.3758, 0.559], ["O", 0.502, 0.1203, 0.6292], ["O", 0.5145, 0.2764, 0.6787], ["O", 0.5726, 0.3223, 0.8573], ["Si", 0.1423, 0.7202, 0.9079], ["P", 0.9179, 0.2015, 0.9419], ["N", 0.2849, 0.1906, 0.9331], ["N", 0.255, 0.5265, 0.9306], ["O", 0.8711, 0.6646, 0.564], ["O", 0.3889, 0.2, 0.5642], ["O", 0.241, 0.9873, 0.6428], ["O", 0.9136, 0.2107, 0.9701], ["O", 0.7855, 0.8291, 0.6049], ["O", 0.7557, 0.0221, 0.5927], ["O", 0.4804, 0.6073, 0.9704], ["O", 0.0163, 0.0805, 0.7805], ["P", 0.4117, 0.527, 0.6282], ["O", 0.3737, 0.3946, 0.7037], ["Si", 0.6731, 0.3265, 0.6692], ["P", 0.2108, 0.9834, 0.7589], ["P", 0.6936, 0.7617, 0.6298], ["O", 0.468, 0.6538, 0.8769], ["O", 0.9214, 0.6917, 0.8722], ["O", 0.2687, 0.1831, 0.6129], ["O", 0.313, 0.1452, 0.8491], ["P", 0.2142, 0.3501, 0.8692], ["O", 0.6144, 0.4654, 0.9713], ["P", 0.0589, 0.7904, 0.862], ["N", 0.4714, 0.4648, 0.5648], ["O", 0.4989, 0.7525, 0.9339], ["O", 0.6427, 0.023, 0.7105], ["O", 0.7186, 0.2355, 0.5998], ["O", 0.2023, 0.3072, 0.9663]]}, "definitions": "The barrier for holes is the channel's valence edge less the insulator's, and that for electrons is the insulator's conduction edge less the channel's. By our own rule, the glass's valence edge passes over one filled level for every 20 anions, which in oxides usually puts it 0.2 to 0.7 eV under the highest, and with nitrogen can put it further. Its conduction edge passes over up to as many empty levels that are spread over fewer than ten atoms.", "run_times": ["r²SCAN and HSE06 on the channel's crystal (4 atoms): 11 s on 16 vCPUs (Intel Xeon).", "melt, quench and vibrations of the glass with PET-MAD, 6 runs (115 atoms): 2,274 to 3,278 s each on 4 vCPUs (AMD EPYC).", "r²SCAN relaxation of the glass in the DFT code, 4 runs (115 atoms): 435 to 1,840 s each on 16 vCPUs (Intel Xeon).", "levels of the glass in the DFT code, once with HSE06 and twice with dielectric-dependent PBE0, 4 runs (115 atoms): 357 to 500 s each on 16 vCPUs (Intel Xeon).", "r²SCAN relaxation of the glass in the DFT code, with no result, 2 runs: 2,215 to 2,988 s each on 16 vCPUs (Intel Xeon).", "melt and quench of the insulator on the channel with PET-MAD, 10 runs (295 atoms): 1,268 to 2,234 s each on 16 vCPUs (AMD EPYC).", "r²SCAN relaxation of the stack in the DFT code, 10 runs (385 atoms): 686 to 2,005 s each on 16 vCPUs (Intel Xeon)."]}